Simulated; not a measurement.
{"formula": "Na3HfV2Se6", "space_group": "C2/m", "property": "electric field gradients and quadrupole couplings", "method": {"name": "r²SCAN", "program": "dft", "known_error": "In our tests on 74 crystals, none a known magnet or with a U, 83 quadrupole couplings lay typically 10% from the measured ones, but small ones can be far off, and in four salts with nearly degenerate d orbitals Fe's Mössbauer splittings were mostly 1.6 to 3 times too large."}, "notes": ["The gradients are for atoms at rest. Vzz is the tensor's principal value of largest size. A coupling is the size of eQVzz/h, for the isotope's tabulated quadrupole moment Q (Stone, IAEA, INDC(NDS)-0833, 2021). A site's number counts its element's sites in the structure's order.", "Spin–orbit coupling is left out, which can move the gradients at and beside Hf. In our tests it moved some heavy elements' by next to nothing, and Bi's in Bi₂Se₃ by over half.", "The remaining notes are on the crystal's structure and ground state.", "r²SCAN can choose the wrong magnetic order, or give one to a crystal that really has none."], "caution": "Some of these results are doubtful; see the notes after them.", "structure": {"cell": {"a": 6.545, "b": 11.495, "c": 7.257, "beta": 107.71}, "sites": [["Na", "2a", 0, 0, 0], ["Na", "4g", 0, 0.3361, 0], ["Hf", "2d", 0, 0.5, 0.5], ["V", "4h", 0, 0.1721, 0.5], ["Se", "4i", 0.2311, 0, 0.7106], ["Se", "8j", 0.2422, 0.3323, 0.7167]], "relaxed_in": "r²SCAN", "starting_structure": "a calculated one from the Alexandria database"}, "values": {"sites": {"Na1": {"Vzz_1e21_V_per_m2": -0.34, "asymmetry": 0.25, "Vzz_axis": "at 53° to its shortest bond (to Se)", "isotope": "23Na", "quadrupole_coupling_size_MHz": 0.844, "highest_NQR_line_MHz": 0.426}, "Na2": {"Vzz_1e21_V_per_m2": -0.3, "asymmetry": 0.27, "Vzz_axis": "at 46° to its shortest bond (to Se)", "isotope": "23Na", "quadrupole_coupling_size_MHz": 0.761, "highest_NQR_line_MHz": 0.385}, "Hf": {"Vzz_1e21_V_per_m2": 6.76, "asymmetry": 0.04, "isotope": "177Hf", "quadrupole_coupling_size_MHz": 551, "highest_NQR_line_MHz": 118}, "V": {"Vzz_1e21_V_per_m2": -4.55, "asymmetry": 0.63, "isotope": "51V", "quadrupole_coupling_size_MHz": 5.73, "highest_NQR_line_MHz": 1.18}, "Se1": {"Vzz_1e21_V_per_m2": -3.77, "asymmetry": 0.89}, "Se2": {"Vzz_1e21_V_per_m2": -3.82, "asymmetry": 0.54}}}, "ground_state": {"method": "r²SCAN", "program": "dft", "energy_above_hull_meV_per_atom": 0, "magnetic_order": "antiferromagnetic", "kind_of_order_is_decided_in_this_method": false}, "notes_on_the_results": {"notes": ["The gradients are those of the magnetic state, whose order, uneven filling of the orbitals or slight distortion can give a site a gradient or an asymmetry that the structure's symmetry forbids. Where it makes a site's atoms differ, the largest is given. Vzz runs from −3.82 to −3.41 at Se2. An NQR line leaves out the hyperfine field of that order, which would split it.", "Where the asymmetry is near 1, Vzz's sign and axis say little.", "The remaining notes are on the crystal's structure and ground state.", "In its magnetic order, a distortion strains the crystal by up to 0.9% and shifts atoms by up to 0.10 Å, which is averaged out in the structure that is given.", "Without a U, the gap in r²SCAN of a compound with moments on an open d shell can be several times too narrow."]}, "run_times": {"this_property": ["r²SCAN single point with electric field gradients (24 atoms, 96 k-points, spin-polarised): 3.1 min on 16 vCPUs (Intel Xeon)."]}}